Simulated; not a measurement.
{"formula": "Ba2RhGa3", "space_group": "P6_3/mmc", "property": "electric field gradients and quadrupole couplings", "method": {"name": "r²SCAN", "program": "dft", "known_error": "In our tests on 74 crystals, 83 quadrupole couplings of various elements lay typically 10% from the measured ones, and within 25% four times in five, though small ones can be far off."}, "notes": ["The gradients are for atoms at rest. Vzz is the tensor's principal value of largest size. A coupling is the size of eQVzz/h, for the isotope's tabulated quadrupole moment Q (Stone, IAEA, INDC(NDS)-0833, 2021)."], "caution": "Some of these results are doubtful; see the notes after them.", "structure": {"cell": {"a": 6.231, "c": 8.752}, "sites": [["Ba", "4f", "1/3", "2/3", 0.0432], ["Rh", "2a", 0, 0, 0], ["Ga", "6h", 0.8606, 0.7212, 0.25]], "relaxed_in": "r²SCAN", "starting_structure": "a calculated one from the Alexandria database"}, "values": {"sites": {"Ba": {"Vzz_1e21_V_per_m2": 4.45, "asymmetry": 0.0, "isotope": "137Ba", "quadrupole_coupling_size_MHz": 25.4, "highest_NQR_line_MHz": 12.7}, "Rh": {"Vzz_1e21_V_per_m2": -5.94, "asymmetry": 0.0}, "Ga": {"Vzz_1e21_V_per_m2": -8.15, "asymmetry": 0.6, "Vzz_axis": "along c", "isotope": "69Ga", "quadrupole_coupling_size_MHz": 33.7, "highest_NQR_line_MHz": 17.8}}}, "ground_state": {"method": "r²SCAN", "program": "dft", "energy_above_hull_meV_per_atom": 90, "magnetic_order": "none"}, "notes_on_the_results": {"notes": ["By Löwdin's projections, Ga's p orbital along the axis of Vzz holds 0.79 electrons, and the two across it 0.64 each on average. These counts move charge from anions to cations, so they compare only between sites with like neighbours, and to about 0.03 electron. In our tests an imbalance of under 0.2 electron followed the gradient poorly.", "At Ba and Rh, a coarser mesh of k-points may change the gradient by up to a quarter, or by 0.04 × 10²¹ V/m² where it is small."]}, "run_times": {"this_property": ["r²SCAN single point with electric field gradients (12 atoms, 800 k-points): 12 s on 16 vCPUs (AMD EPYC).", "r²SCAN single point with electric field gradients (12 atoms, 384 k-points): 23 s on 4 vCPUs (AMD EPYC).", "r²SCAN single point (12 atoms, 384 k-points): 32 s on 4 vCPUs (AMD EPYC).", "Together these used 6.9 vCPU-minutes."]}}